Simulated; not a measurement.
{"title": "The residual resistivity of Ti3Al (D019) with a long-range order of 0.00", "composition, at.%": {"Ti": 75.0, "Al": 25.0}, "the perfect crystal": "Ti3Al (D019), P6_3/mmc (194)", "series": ["The residual resistivity of Ti3Al (D019) as it loses its order", "The residual resistivity of aluminides with a long-range order of about 0"], "method": "The Kubo–Greenwood formula, summed by our own script on the levels and velocities of plane-wave PAW DFT in VASP 6.6.1, in r²SCAN, PBEsol and LDA, all on structures that PBEsol relaxed at 400 eV on 2×2×2 k-points. Each method has one self-consistent run on each cell, on 8 other inequivalent k-points, at 400 eV, with a Gaussian smearing of 0.1 eV and the PBE PAW datasets Al and Ti_pv. The runs have no spin, and no moments were tried. The perfect crystal was run without spin, though r²SCAN gives it moments in some of our other runs. A periodic cell conducts perfectly by itself, so each one's conductivity, as a mean over directions, was summed with an added scattering rate η of 0.1 to 0.5 eV (a Lorentzian's half width), and fitted to 1/(ρ + aη) + cη. The result is the cells' mean ρ, and the extrapolation is our own. The atoms are at rest, so it leaves out phonons, as well as grain boundaries, surfaces, spin–orbit coupling and localisation beyond the cell.", "structures found by": "Three supercells of different shapes each had 144 Ti and 48 Al sites. In each, 36 random atoms of each element swapped places. The long-range order is 1 less the shares of each element's sites that hold the other, so that 0 is random. Each cell was shaken and relaxed on the learned potential PET-MAD, and PBEsol then relaxed its atoms and its cell. The disorder is frozen in, and wasn't annealed. We didn't calculate whether the crystal would hold so much, or would hold it in this form, so a real film may instead have other defects, clusters or a second phase.", "our tests": "We compared about 680 of our results with about 3 defects for each 100 sites, in PBEsol, with the dilute limit by another method and program, which they needn't match exactly. In hosts with ample carriers, about 530 defects with no spin gave a median of 0.99 times that limit, with four fifths between 0.78 and 1.22 times, and all between 0.3 and 2.5. Another 70 weak scatterers, whose limit is under 5 µΩ·cm, gave 0.8 to 2.3 times, and 34 that were run with spin 0.2 to 1.9. In semimetals and other hosts with few carriers, 46 gave 0.1 to 3.3 times. That leaves out the cases that we call unresolved and ten whose guests lay in another place, and no larger amount was compared. The functionals share these errors, so their spread is no bound on them.", "lab check": "This method narrowly passed its lab check on crystals. r²SCAN (or PBEsol, for three with moments) was off by a factor of 1.32 on average, where our limit for passing is 1.35, against the measured residual resistivities of 21 crystals with 2 to 26% of vacancies or solutes. It gave 0.6 to 1.3 times the measured value, but 3.5 times for one nitride whose perfect crystal is unstable. It put in the right order all ten pairs that differ only in amount, and whose measured values differ by over 20%. None had interstitials or exchanged atoms, and none was of NiAl, TiN, Ru, Mo, Rh or Ir.", "doubts": ["These cells have no spin, though r²SCAN gives their host or guest moments in some of our other runs. So r²SCAN's value may not be for its own lowest state."], "results": {"r²SCAN": {"the residual resistivity, in µΩ·cm": 194, "the same from each cell alone, µΩ·cm": [198, 186, 198], "the same from η of 0.2 to 0.6 eV, µΩ·cm": 192, "states at the Fermi level, per eV and atom": 0.84, "the perfect crystal's states there": 0.5, "energy over the perfect crystal, eV per atom": 0.108}, "PBEsol": {"the residual resistivity, in µΩ·cm": 178, "the same from each cell alone, µΩ·cm": [181, 171, 182], "the same from η of 0.2 to 0.6 eV, µΩ·cm": 176, "states at the Fermi level, per eV and atom": 0.97, "the perfect crystal's states there": 0.56, "energy over the perfect crystal, eV per atom": 0.103}, "LDA": {"the residual resistivity, in µΩ·cm": 173, "the same from each cell alone, µΩ·cm": [176, 167, 177], "the same from η of 0.2 to 0.6 eV, µΩ·cm": 171, "states at the Fermi level, per eV and atom": 0.99, "the perfect crystal's states there": 0.56, "energy over the perfect crystal, eV per atom": 0.108}}, "the methods' range, as % of their mean": 12, "the relaxed cells, in PBEsol": {"density, g/cm³": 4.33, "the perfect crystal's density, g/cm³": 4.38, "swelling over the perfect crystal with as many sites, % by volume (unsure by 0.5 points or more)": 1.2, "the largest principal strain of any cell against the perfect crystal, at equal volumes, % (unsure by up to 2 points)": 1.1, "rms move of the atoms from their sites, Å": 0.09, "shortest and typical distance from an atom of the first element to the nearest of the second, Å": {"Al–Al": [2.74, 2.8], "Al–Ti": [2.73, 2.78], "Ti–Ti": [2.71, 2.78]}}, "the first cell": {"vectors, Å": [[5.693, 9.841, 9.175], [5.821, -9.946, 9.208], [11.512, -0.059, -9.191]], "atoms, Å": [["Al", 2.87, 3.3, 3.44], ["Al", 17.39, -8.34, 1.16], ["Al", 12.99, -4.26, 3.48], ["Al", 12.92, -4.28, 8.08], ["Al", 7.21, -0.83, 10.35], ["Al", 11.5, -3.38, 10.38], ["Al", 10.12, -5.86, 5.72], ["Al", 13.02, -5.9, 5.76], ["Al", 11.63, -8.38, 5.74], ["Al", 7.12, 4.03, 1.14], ["Al", 7.17, 0.76, 3.47], ["Al", 4.29, 4.11, 5.71], ["Al", 7.19, 0.78, 8.07], ["Al", 5.7, 3.25, 8.02], ["Al", 8.58, 3.28, 12.65], ["Al", 7.19, 3.97, 10.36], ["Al", 18.66, 0.78, 3.45], ["Al", 10.13, 0.77, 12.68], ["Al", 17.29, 1.52, 1.16], ["Al", 17.18, 3.22, 3.46], ["Al", 14.41, -3.47, 5.74], ["Al", 11.49, 1.6, 1.13], ["Al", 11.49, 3.19, 3.44], ["Al", 14.4, 1.64, 1.16], ["Al", 14.3, 3.13, 8.02], ["Al", 12.92, 4.0, 5.78], ["Al", 14.36, 1.54, 5.75], ["Al", 12.89, 3.98, 10.32], ["Al", 13.02, 0.72, 12.67], ["Al", 15.82, 0.7, 12.66], ["Al", 11.42, 3.24, 12.64], ["Al", 4.39, -5.82, 5.74], ["Al", 7.26, -5.84, 5.71], ["Al", 4.36, 0.77, -1.16], ["Al", 5.83, -6.64, 8.01], ["Al", 13.03, -0.86, 14.95], ["Al", 8.59, 6.51, 10.36], ["Al", 2.83, -1.69, 3.44], ["Al", 18.66, 3.97, 5.72], ["Al", 18.68, 0.72, 8.02], ["Al", 21.63, 0.76, 8.03], ["Al", 14.46, -6.72, 3.43], ["Al", 17.26, 1.51, 10.32], ["Al", 11.45, -6.72, 3.41], ["Al", 11.51, -1.72, -1.14], ["Al", 10.08, -4.19, -1.16], ["Al", 8.72, -1.77, -1.13], ["Al", 11.49, -3.36, -3.45], ["Ti", 5.71, -1.63, 8.06], ["Ti", 12.97, -0.95, -3.42], ["Ti", 4.27, -0.97, 5.71], ["Ti", 15.92, -4.21, -1.1], ["Ti", 7.2, -4.14, 8.08], ["Ti", 14.41, -3.47, -3.48], ["Ti", 14.4, -1.81, -1.17], ["Ti", 5.83, -3.34, 5.77], ["Ti", 15.93, -5.91, 1.11], ["Ti", 7.3, -5.85, 10.31], ["Ti", 12.97, 0.75, -5.77], ["Ti", 4.33, 0.73, 3.4], ["Ti", 17.36, -6.73, 3.46], ["Ti", 3.02, 1.7, 1.14], ["Ti", 11.55, -1.77, 3.42], ["Ti", 7.33, -0.93, 1.17], ["Ti", 10.16, -0.86, 1.18], ["Ti", 10.19, -4.23, 3.38], ["Ti", 8.66, -3.39, 1.23], ["Ti", 8.66, -1.67, 3.46], ["Ti", 11.62, -3.43, 1.14], ["Ti", 11.52, -1.79, 8.07], ["Ti", 7.16, -0.87, 5.8], ["Ti", 10.14, -0.96, 5.75], ["Ti", 10.03, -4.17, 8.05], ["Ti", 8.69, -3.46, 5.69], ["Ti", 8.59, -1.68, 8.02], ["Ti", 11.59, -3.43, 5.79], ["Ti", 11.57, -1.67, 12.62], ["Ti", 10.12, -0.88, 10.34], ["Ti", 10.02, -4.11, 12.71], ["Ti", 7.12, 5.74, 3.38], ["Ti", 8.67, -3.27, 10.36], ["Ti", 8.6, -1.55, 12.67], ["Ti", 8.6, 3.26, -1.13], ["Ti", 7.24, 0.67, -1.16], ["Ti", 10.06, 0.76, -1.16], ["Ti", 11.48, -6.71, 8.0], ["Ti", 8.62, 1.64, -3.42], ["Ti", 8.53, 3.25, 3.48], ["Ti", 10.11, -5.79, 10.41], ["Ti", 10.04, 0.8, 3.43], ["Ti", 5.82, 1.51, 1.07], ["Ti", 5.7, 3.18, 3.5], ["Ti", 8.6, 1.59, 1.17], ["Ti", 8.59, 3.2, 8.0], ["Ti", 7.14, 4.18, 5.74], ["Ti", 10.08, 0.74, 8.04], ["Ti", 5.76, 1.54, 5.77], ["Ti", 8.63, 1.47, 5.74], ["Ti", 15.89, 4.06, 1.11], ["Ti", 8.76, 1.53, 10.35], ["Ti", 5.7, 8.25, 7.99], ["Ti", 18.6, -0.89, 5.69], ["Ti", 10.13, -0.85, 14.94], ["Ti", 15.78, 5.72, -1.21], ["Ti", 7.1, 5.7, 8.11], ["Ti", 20.12, -3.33, 5.79], ["Ti", 20.15, -1.64, 8.06], ["Ti", 5.78, 6.62, 5.67], ["Ti", 17.22, -1.69, 3.43], ["Ti", 12.98, -0.9, 1.11], ["Ti", 15.75, -0.9, 1.16], ["Ti", 15.85, -4.25, 3.41], ["Ti", 18.72, -4.19, 3.45], ["Ti", 14.43, -3.45, 1.18], ["Ti", 14.34, -1.81, 3.44], ["Ti", 17.32, -3.33, 1.18], ["Ti", 17.26, -1.73, 8.01], ["Ti", 12.96, -0.92, 5.76], ["Ti", 15.73, -0.98, 5.75], ["Ti", 15.85, -4.26, 8.07], ["Ti", 12.86, 5.75, -1.17], ["Ti", 14.36, -1.83, 8.05], ["Ti", 17.2, -3.4, 5.72], ["Ti", 14.37, 3.26, -1.22], ["Ti", 15.91, -5.92, 5.73], ["Ti", 12.99, 4.12, -3.45], ["Ti", 12.93, 0.78, -1.14], ["Ti", 15.73, 0.69, -1.15], ["Ti", 11.55, 1.57, -3.45], ["Ti", 11.42, 3.26, -1.14], ["Ti", 14.4, 1.57, -3.46], ["Ti", 14.37, 3.23, 3.52], ["Ti", 10.02, 4.02, 1.21], ["Ti", 12.94, 4.02, 1.16], ["Ti", 12.97, 0.71, 3.43], ["Ti", 15.73, 0.76, 3.48], ["Ti", 10.08, 4.02, 5.74], ["Ti", 12.92, 0.62, 8.09], ["Ti", 15.79, 0.73, 8.05], ["Ti", 11.48, 1.54, 5.72], ["Ti", 11.41, 3.22, 8.09], ["Ti", 8.58, -6.64, 3.42], ["Ti", 9.98, 4.08, 10.38], ["Ti", 11.58, 1.47, 10.39], ["Ti", 14.37, 1.52, 10.31], ["Ti", 8.7, -6.65, 8.04], ["Ti", 7.33, -9.13, 8.06], ["Ti", 11.61, 1.54, 14.95], ["Ti", 8.82, -8.35, 5.78], ["Ti", 11.51, 8.15, 3.44], ["Ti", 13.03, -0.98, 10.42], ["Ti", 15.86, -0.98, 10.34], ["Ti", 10.02, 5.73, 3.47], ["Ti", 12.83, 5.64, 3.43], ["Ti", 14.4, -3.45, 10.34], ["Ti", 14.46, -1.73, 12.7], ["Ti", 11.46, 6.52, 1.13], ["Ti", 5.89, -1.73, -1.11], ["Ti", 10.17, 8.98, 5.75], ["Ti", 9.96, 5.71, 8.01], ["Ti", 13.01, 5.63, 8.02], ["Ti", 8.54, 6.55, 5.77], ["Ti", 8.55, 8.17, 8.08], ["Ti", 11.47, 6.47, 5.76], ["Ti", 5.76, -1.69, 3.46], ["Ti", 1.43, -0.91, 1.15], ["Ti", 4.32, -0.89, 1.12], ["Ti", 4.33, -4.04, 3.46], ["Ti", 7.11, -4.17, 3.4], ["Ti", 5.76, -3.39, 1.1], ["Ti", 14.43, -6.58, -1.19], ["Ti", 15.82, 4.01, 5.77], ["Ti", 17.26, 1.51, 5.77], ["Ti", 17.32, 3.15, 8.05], ["Ti", 20.15, 1.41, 5.76], ["Ti", 10.03, -5.82, 1.12], ["Ti", 13.04, -5.88, 1.19], ["Ti", 12.98, -9.14, 3.4], ["Ti", 10.08, 0.82, -5.78], ["Ti", 14.46, -8.34, 1.12], ["Ti", 11.46, -1.7, -5.67], ["Ti", 18.69, -0.96, 10.32], ["Ti", 15.86, 9.02, 1.12], ["Ti", 15.72, 5.71, 3.43], ["Ti", 18.56, 5.66, 3.41], ["Ti", 14.34, 6.49, 1.11], ["Ti", 14.32, 8.2, 3.39], ["Ti", 17.15, 6.54, 1.13], ["Ti", 7.29, -0.93, -3.43], ["Ti", 10.05, -0.83, -3.47], ["Ti", 12.9, -4.21, -1.13], ["Ti", 14.32, 6.47, 5.66]]}, "run_times": ["relaxations with the learned potential PET-MAD, and not DFT, 4 runs (192 atoms): 20 to 31 s each on 4 vCPUs (AMD EPYC).", "PBEsol relaxation, in VASP, 5 runs (192 atoms): 507 to 3,655 s each on 32 vCPUs (AMD EPYC, Intel Xeon).", "r²SCAN single point with optical matrix elements, in VASP, 6 runs (192 atoms): 2,244 to 5,936 s each on 32 vCPUs (AMD EPYC, Intel Xeon).", "PBEsol single point with optical matrix elements, in VASP, 6 runs (192 atoms): 1,507 to 4,231 s each on 32 vCPUs (AMD EPYC, Intel Xeon).", "LDA single point with optical matrix elements, in VASP, 6 runs (192 atoms): 1,901 to 4,327 s each on 32 vCPUs (AMD EPYC, Intel Xeon)."]}